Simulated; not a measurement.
{"formula": "Ca5(BO3)3F", "space_group": "Cm", "property": "spin–orbit splittings at the band edges", "method": {"name": "r²SCAN with spin–orbit coupling", "program": "dft", "known_error": "In our tests on 11 semiconductors with no atom heavier than tellurium, r²SCAN's split-off energies were typically 5% under the measured ones (in Carrier and Wei, arXiv:cond-mat/0403409), while its gaps are usually too narrow, and its spin splittings have had only one test against measurement (Sakano et al., arXiv:1205.3005)."}, "notes": ["The bands, and so the gap, were made self-consistent with spin–orbit coupling, with no atom moved.", "The remaining notes are on the crystal's structure and ground state.", "The gap in r²SCAN is typically 20 to 30% too narrow, by our tests."], "values": {"r²SCAN_gap_without_the_coupling_eV": 4.91, "r²SCAN_gap_with_the_coupling_eV": 4.91, "valence_top_at": "Γ", "conduction_bottom_at": "Γ", "valence_spin_splitting_meV": 0, "valence_spin_splitting_coefficient_α_eV_Å": "under 0.05", "conduction_spin_splitting_meV": 0, "conduction_spin_splitting_coefficient_α_eV_Å": "under 0.05"}, "structure": {"cell": {"a": 8.122, "b": 16.041, "c": 3.534, "beta": 100.77}, "sites": [["Ca", "2a", 0, 0, 0], ["Ca", "4b", 0.1121, 0.3823, 0.2932], ["Ca", "4b", 0.2351, 0.1783, 0.6358], ["B", "2a", 0.3542, 0, 0.6757], ["B", "4b", 0.4194, 0.304, 0.0494], ["O", "2a", 0.1823, 0, 0.587], ["O", "4b", 0.057, 0.1453, 0.0601], ["O", "4b", 0.264, 0.3272, 0.8474], ["O", "4b", 0.4321, 0.2282, 0.2367], ["O", "4b", 0.4413, 0.0742, 0.721], ["F", "2a", 0.7952, 0, 0.3927]], "relaxed_in": "r²SCAN", "starting_structure": "a measured one from the Crystallography Open Database"}, "ground_state": {"method": "r²SCAN", "program": "dft", "energy_above_hull_meV_per_atom": 4, "magnetic_order": "none"}, "notes_on_the_results": {"notes": ["Without the coupling, neither edge is a threefold level that lies clear of the other bands, so no split-off energy is given.", "Spins at the valence edge: the band's two branches lie within 1 meV of each other. Near Γ they have no splitting that is linear in k, or one with a coefficient under 0.05 eV Å.", "Spins at the conduction edge: the band's two branches lie within 1 meV of each other. Near Γ they have no splitting that is linear in k, or one with a coefficient under 0.05 eV Å."]}, "run_times": {"this_property": ["r²SCAN+SOC single point with band energies (18 atoms, 48 k-points, with a search for the band edges): 3.5 min on 16 vCPUs (Intel Xeon)."]}}